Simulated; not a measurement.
{"title": "Ligand's removal by adsorbed hydrogen, on bare Ir(111): first HCl dissociates at a bond to H; and in this step the two parts join again and leave", "sort": "ligand's removal by adsorbed hydrogen", "process": "Steps of this sort occur in the reducing step of a metal's deposition. These molecules and this surface are one of many combinations that were calculated for comparison, and need not be a working process.", "equation": "Cl* + H* → HCl", "notation": "A star marks what is bound to the surface.", "surface": "bare Ir(111), carrying the product of HCl → Cl* + H*", "molecules": ["HCl, hydrogen chloride"], "series": [{"series": "on several surfaces: first HCl dissociates at a bond to H; and in this step the two parts join again and leave", "what_changes": "the surface", "here": "bare Ir(111)"}, {"series": "on bare Ir(111): first HL dissociates at a bond to H; and in this step the two parts join again and leave", "what_changes": "the ligand L", "here": "Cl"}], "method": {"slab": "The slab was cut from the bulk crystal, with 4 atomic layers. The lowest 2 are held at the bulk's places. The cell has r²SCAN+rVV10's own lattice constants. For this record DFT relaxed all but the 32 held atoms of the slab's 66 (Ir₆₄HCl), in a periodic cell of 10.84 by 10.84 Å at 120° (1.02 nm²) that is 22.5 Å high.", "dft": "Plane-wave PAW DFT in our DFT code, with a cutoff of 570 eV (around which the plane waves fade out), a 3×3 mesh of k-points shifted from Γ by 0.5 and 0.5 of a step, Gaussian smearing of 0.2 eV and a dipole correction. Each gas is one molecule in a box, at the same cutoff. Structures were converged on r²SCAN+rVV10's own forces, to 0.03 eV/Å unless a doubt says otherwise, by our optimiser, in which a learned potential only chooses the next point. Each energy is then a single point with a search for lower electronic states, magnetic ones included. The values in rev-vdW-DF2 and RPBE are such single points on r²SCAN+rVV10's structures, and not those methods' own minima or saddles. RPBE has no dispersion term, so can put a state that dispersion binds, as it does a large adsorbed molecule, far too high.", "search": "Paths were searched with the potential PET-MAD (PET-MAD-S 1.6, learned from r²SCAN without spin), with D3(BJ) added. From 1 choice of reacting atoms it relaxed 189 poses with the bonds half made, tried to climb from 1 of them to saddles, and drove the bonds from 20 other starts, and found 20 paths, repeats included. A second learned potential made 115 further searches for saddles. The path that is given began as the second potential's proposal. 4 of the lowest paths were then tried in DFT. The record gives one that runs downhill from the gas if there is one, and otherwise the lowest, preferring those without side reactions. Each saddle has a negative curvature in DFT, and was followed down on both sides. A lower path, or another reaction altogether, may exist.", "zero_point_terms": "They are harmonic, from the vibrations of 6 atoms at and around the reacting bonds, with all the others held. Each is for r²SCAN+rVV10's own states, and needn't suit a method whose value is between others.", "warnings": "The optimiser's points go through the program's interface for dynamics, which can warn of a trajectory's energy whenever the search jumps to an unrelated structure. A real change of electronic state at a given structure shows against its single point, and is then listed as a doubt."}, "known_errors": ["Too few measurements were found to check this sort of step. Against the barrier to H₂'s desorption from Cu(111), derived from experiments, r²SCAN+rVV10 was 0.10 eV too high (11% of its size). On the same structures the error was 0.01 eV (1%) in rev-vdW-DF2, 0.01 eV (1%) in RPBE.", "In 97 random steps of this kind, searched with one potential, a second search with twice the tries found a path more than 0.1 eV lower, or one with no barrier, in 16, where barriers averaged 0.9 eV. Three slower ones hadn't ended, and neither search can find a mechanism that wasn't among its routes.", "On our structures, mostly of non-metals, VASP's single points repeated 133 of r²SCAN+rVV10's barriers to 0.008 eV on average (1% of their mean size), and 159 reaction energies to 0.012 eV (1%). A finer k-mesh moved such values by under 0.01 eV on average (under 1%), and by 0.17 eV at most.", "Energies are electronic ones, extrapolated to no smearing, with no zero-point, thermal or entropy terms and no spin–orbit coupling. They hold for this slab and coverage, and the slab's size wasn't varied for this case."], "reacting_bonds": {"site_and_mechanism": "from neighbouring sites", "bonds_to_form": ["H66–Cl65"], "bonds_free_to_break_or_stay": ["H66–Ir52", "Cl65–Ir51", "Cl65–Ir62", "Cl65–Ir63"]}, "outcome": "One saddle was found on the path. The path's largest rise is from the surface before the step to the products apart.", "values": [{"quantity": "barrier", "definition": "The energy of the saddle less that of the surface before the step. The path itself starts 0.34 eV above the latter, and no barrier between those two was calculated.", "eV": {"r²SCAN+rVV10": 1.25, "rev-vdW-DF2": 1.07, "RPBE": 0.9}, "agreement": "The slab's 2 methods with dispersion span 0.18 eV, or 14% of r²SCAN+rVV10's value.", "zero_point_term_to_add_eV": {"r²SCAN+rVV10": -0.07}}, {"quantity": "reverse barrier", "definition": "The energy of the saddle less that of the path's end.", "eV": {"r²SCAN+rVV10": 0.04, "rev-vdW-DF2": 0.03, "RPBE": 0.07}, "agreement": "The slab's 2 methods with dispersion span 0.01 eV.", "zero_point_term_to_add_eV": {"r²SCAN+rVV10": -0.06}}, {"quantity": "largest rise", "definition": "Each method's own largest rise from one state to a later one, between the reactants and the products, among the states that it calculated. In r²SCAN+rVV10 it's from the surface before the step to the products apart.", "eV": {"r²SCAN+rVV10": 1.55, "rev-vdW-DF2": 1.26, "RPBE": 0.9}, "agreement": "The slab's 2 methods with dispersion span 0.29 eV, or 19% of r²SCAN+rVV10's value.", "zero_point_term_to_add_eV": {"r²SCAN+rVV10": -0.04}}, {"quantity": "reaction energy", "definition": "The energy of the products apart less that of the surface before the step. It's negative where the step releases energy. The surface after was relaxed from this path's end, and may not be in its lowest form.", "eV": {"r²SCAN+rVV10": 1.55, "rev-vdW-DF2": 1.26, "RPBE": 0.56}, "agreement": "The slab's 2 methods with dispersion agree on the sign, and span 0.29 eV, or 19% of r²SCAN+rVV10's value. RPBE, without dispersion, has the same sign as r²SCAN+rVV10.", "zero_point_term_to_add_eV": {"r²SCAN+rVV10": -0.04}}, {"quantity": "reaction energy before anything leaves", "definition": "The energy of the path's end less that of the surface before the step.", "eV": {"r²SCAN+rVV10": 1.21, "rev-vdW-DF2": 1.04, "RPBE": 0.83}, "agreement": "The slab's 2 methods with dispersion agree on the sign, and span 0.17 eV, or 14% of r²SCAN+rVV10's value. RPBE, without dispersion, has the same sign as r²SCAN+rVV10.", "zero_point_term_to_add_eV": {"r²SCAN+rVV10": -0.01}}, {"quantity": "desorption energy of what leaves", "definition": "The energy of the products apart less that of the path's end. It includes the surface's relaxation afterwards, and no barrier to it was searched for.", "eV": {"r²SCAN+rVV10": 0.34, "rev-vdW-DF2": 0.22, "RPBE": -0.27}, "agreement": "The slab's 2 methods with dispersion agree on the sign, and span 0.12 eV, or 35% of r²SCAN+rVV10's value. RPBE, without dispersion, has the opposite sign to r²SCAN+rVV10.", "zero_point_term_to_add_eV": {"r²SCAN+rVV10": -0.03}}], "rate_constants": {"about": "log₁₀ of rates in s⁻¹ over one saddle at one site, by harmonic transition-state theory. Each takes its method's energies, and r²SCAN+rVV10's quantum vibrations of the atoms that the zero-point terms cover, with those under 50 cm⁻¹ raised to that. The spread is that of the methods with dispersion. It isn't the whole error, since tunnelling, other paths, anharmonic motion and the other atoms' entropy are left out. None is given where a barrier is too low for the theory, or from a molecule that the method binds by under 3kT. They haven't been checked against measurements, and aren't rates of growth or etching.", "tables": [{"of": "From the surface before the step over the saddle. The products lie above this saddle, so the whole step can be far slower.", "rates": [{"celsius": 100, "log10_per_second": {"r²SCAN+rVV10": -2.9, "rev-vdW-DF2": -0.4, "RPBE": 1.9}, "spread_in_decades": 2.5}, {"celsius": 200, "log10_per_second": {"r²SCAN+rVV10": 0.6, "rev-vdW-DF2": 2.5, "RPBE": 4.4}, "spread_in_decades": 1.9}, {"celsius": 300, "log10_per_second": {"r²SCAN+rVV10": 2.9, "rev-vdW-DF2": 4.4, "RPBE": 6.0}, "spread_in_decades": 1.5}, {"celsius": 400, "log10_per_second": {"r²SCAN+rVV10": 4.4, "rev-vdW-DF2": 5.8, "RPBE": 7.1}, "spread_in_decades": 1.4}]}]}, "notes": ["A separate search over sites and conformers found no product of this equation alone that lies more than 0.05 eV below this path's."], "states": {"about": "All of these are r²SCAN+rVV10's, unless a key names another method. An atom's number is its place in the cell, and a bonded neighbour is any atom within about 1.3 times the sum of the covalent radii, which at a saddle can be a mere contact. Energies count from the surface before the step, with any arriving gas far away. An imaginary wavenumber is from DFT's curvature along a direction that the optimiser's model gave, so its size is a lower limit. Stiff vibrations are the harmonic ones above 1300 cm⁻¹, of the atoms around the reacting bonds alone. Where a molecule has no bound empty level, its LUMO is a state of its box. A d band's centre is taken from 10 eV below the Fermi level to 5 eV above. The dipole is the whole cell's, and is positive where its positive end is on top.", "in_order": [{"state": "the surface before the step", "is": "a minimum", "energy_eV": 0.0, "lengths_Å": {"H66–Cl65": 3.21, "H66–Ir52": 1.59, "Cl65–Ir51": 2.49, "Cl65–Ir62": 2.47, "Cl65–Ir63": 2.5}, "stiff_vibrations_per_cm": [2200], "bonded_neighbours_Å": {"Ir51": "Cl65 2.49, 9 Ir at 2.63 to 2.80", "Ir52": "H66 1.59, 9 Ir at 2.69 to 2.75", "Ir62": "Cl65 2.47, 9 Ir at 2.63 to 2.79", "Ir63": "Cl65 2.50, 9 Ir at 2.63 to 2.80", "Cl65": "Ir62 2.47, Ir51 2.49, Ir63 2.50", "H66": "Ir52 1.59"}, "bader_charges_e": {"Ir51": 0.05, "Ir52": -0.01, "Ir62": 0.05, "Ir63": 0.05, "Cl65": -0.36, "H66": -0.07}, "work_function_eV": 5.44, "d_band_centres_from_the_fermi_level_eV": {"Ir51": -2.55, "Ir52": -2.56, "Ir62": -2.56, "Ir63": -2.55}, "dipole_e_Å": 0.12}, {"state": "the path's start", "is": "a minimum", "energy_eV": 0.34, "lengths_Å": {"H66–Cl65": 3.21, "H66–Ir52": 1.59, "Cl65–Ir51": 2.31, "Cl65–Ir62": 3.44, "Cl65–Ir63": 3.77}}, {"state": "the saddle", "is": "a saddle", "energy_eV": 1.25, "lengths_Å": {"H66–Cl65": 1.37, "H66–Ir52": 2.25, "Cl65–Ir51": 2.58, "Cl65–Ir62": 3.93, "Cl65–Ir63": 3.64}, "angles_deg": {"Ir52–H66–Cl65": 144, "Ir51–Cl65–H66": 74, "Ir62–Cl65–H66": 97, "Ir63–Cl65–H66": 57}, "imaginary_wavenumber_per_cm": 188, "stiff_vibrations_per_cm": [1731], "bonded_neighbours_Å": {"Ir51": "Cl65 2.58, 9 Ir at 2.69 to 2.75", "Ir52": "9 Ir at 2.69 to 2.75", "Ir62": "9 Ir at 2.67 to 2.73", "Ir63": "9 Ir at 2.67 to 2.74", "Cl65": "H66 1.37, Ir51 2.58", "H66": "Cl65 1.37"}, "bader_charges_e": {"Ir51": 0.04, "Ir52": -0.16, "Ir62": -0.07, "Ir63": -0.07, "Cl65": -0.3, "H66": 0.31}, "work_function_eV": 5.39, "dipole_e_Å": 0.14}, {"state": "the path's end", "is": "a minimum", "energy_eV": 1.21, "lengths_Å": {"H66–Cl65": 1.29, "H66–Ir52": 3.04, "Cl65–Ir51": 2.62, "Cl65–Ir62": 3.85, "Cl65–Ir63": 3.81}, "stiff_vibrations_per_cm": [2785], "bonded_neighbours_Å": {"Ir51": "Cl65 2.62, 9 Ir at 2.70 to 2.73", "Ir52": "9 Ir at 2.67 to 2.73", "Ir62": "9 Ir at 2.67 to 2.73", "Ir63": "9 Ir at 2.67 to 2.73", "Cl65": "H66 1.29, Ir51 2.62", "H66": "Cl65 1.29"}, "bader_charges_e": {"Ir51": 0.02, "Ir52": -0.13, "Ir62": -0.08, "Ir63": -0.09, "Cl65": -0.24, "H66": 0.33}, "work_function_eV": 5.11, "dipole_e_Å": 0.31}, {"state": "the surface after the step", "is": "a minimum", "bonded_neighbours_Å": {"Ir51": "9 Ir at 2.68 to 2.71", "Ir52": "9 Ir at 2.68 to 2.71", "Ir62": "9 Ir at 2.68 to 2.71", "Ir63": "9 Ir at 2.68 to 2.71"}, "bader_charges_e": {"Ir51": -0.07, "Ir52": -0.07, "Ir62": -0.07, "Ir63": -0.07}, "work_function_eV": 5.63, "dipole_e_Å": 0.01}, {"state": "the leaving gas", "is": "a molecule of HCl", "lengths_Å": {"H66–Cl65": 1.28}, "stiff_vibrations_per_cm": [2972], "bonded_neighbours_Å": {"Cl65": "H66 1.28", "H66": "Cl65 1.28"}, "bader_charges_e": {"Cl65": -0.29, "H66": 0.29}, "homo_lumo_gap_eV": {"r²SCAN+rVV10": 7.77}}]}, "structures": {"about": "Positions in Å of the reacting groups and the atoms that hold them, with the vacuum along +z. The slab is periodic in its plane, so two bonded atoms may be printed a cell apart. The minima and saddles are r²SCAN+rVV10's.", "the path's start": "Ir51 2.72 1.55 12.63; Ir52 1.35 3.93 12.64; Ir62 1.34 -0.81 12.56; Ir63 -0.03 1.55 12.56; Cl65 2.91 1.17 14.90; H66 1.34 3.90 14.23", "the saddle": "Ir51 2.72 1.55 12.62; Ir52 1.35 3.93 12.59; Ir62 1.35 -0.80 12.56; Ir63 -0.02 1.56 12.56; Cl65 2.50 1.92 15.16; H66 1.87 2.98 14.57", "the path's end": "Ir51 2.71 1.56 12.62; Ir52 1.35 3.93 12.56; Ir62 1.35 -0.80 12.57; Ir63 -0.02 1.56 12.56; Cl65 2.69 1.63 15.24; H66 2.00 2.72 15.28"}, "run_times": ["search for the lowest product with the learned potential PET-MAD and D3(BJ), 2 runs (66 atoms): 102 to 190 s each on 16 vCPUs (AMD EPYC).", "first guesses at the step's saddles with the learned potential PET-MAD and D3(BJ), 2 runs (66 atoms): 162 to 180 s each on 16 vCPUs (AMD EPYC).", "relaxations with a learned potential, and not DFT, 2 runs (64 to 66 atoms): 4 to 22 s each on one shared H100.", "checks of the proposed structures with the learned potential PET-MAD and D3(BJ), 3 runs (66 atoms): 14 to 42 s each on 8 vCPUs (AMD EPYC).", "r²SCAN+rVV10 relaxation in our DFT code, with the learned potential PET-MAD choosing the steps, 9 runs (64 to 66 atoms): 104 to 1,092 s each on 16 vCPUs (AMD EPYC, AMD EPYC 9755, Intel Xeon).", "r²SCAN+rVV10 single point in our DFT code, with a search for lower electronic states, 12 runs (64 to 66 atoms): 472 to 2,132 s each on 16 vCPUs (AMD EPYC, AMD EPYC 9755, Intel Xeon).", "r²SCAN+rVV10 relaxation of a molecule in our DFT code, with the learned potential PET-MAD choosing the steps, 2 runs (2 atoms): 29 to 34 s each on 8 vCPUs (Intel Xeon).", "r²SCAN+rVV10 single point of a molecule in our DFT code, with a search for lower electronic states, 2 runs (2 atoms): 39 to 51 s each on 8 vCPUs (Intel Xeon).", "search for the step's paths with the learned potential PET-MAD and D3(BJ) (66 atoms): 1,730 s on 16 vCPUs (AMD EPYC).", "searches for saddles and their ends with a learned potential, and not DFT, 3 runs (66 atoms): 3 to 88 s each on one shared H100.", "turning groups about their bonds, with no energies: 3 s on 4 vCPUs (AMD EPYC).", "r²SCAN+rVV10 search for saddles and their ends in our DFT code, with the learned potential PET-MAD choosing the steps (66 atoms): 2,138 s on 16 vCPUs (AMD EPYC).", "rev-vdW-DF2 single point of a molecule in our DFT code, with a search for lower electronic states (2 atoms): 22 s on 8 vCPUs (Intel Xeon).", "RPBE single point of a molecule in our DFT code, with a search for lower electronic states (2 atoms): 9 s on 8 vCPUs (AMD EPYC).", "rev-vdW-DF2 single point in our DFT code, with a search for lower electronic states (66 atoms): 575 s on 16 vCPUs (Intel Xeon).", "RPBE single point in our DFT code, with a search for lower electronic states (66 atoms): 986 s on 16 vCPUs (Intel Xeon).", "rev-vdW-DF2 single points on 3 structures in our DFT code, with a search for lower electronic states (66 atoms): 1,112 s on 16 vCPUs (AMD EPYC).", "RPBE single points on 3 structures in our DFT code, with a search for lower electronic states (66 atoms): 2,152 s on 16 vCPUs (Intel Xeon).", "r²SCAN+rVV10 force constants by finite differences in our DFT code, 4 runs (64 to 66 atoms): 1,301 to 2,497 s each on 16 vCPUs (Intel Xeon).", "r²SCAN+rVV10 force constants by finite differences in our DFT code (2 atoms): 29 s on 8 vCPUs (AMD EPYC)."]}